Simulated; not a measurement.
{"formula": "CuMg30VO32", "space_group": "P4/mmm", "property": "relaxed structure and formation energy", "method": {"name": "r²SCAN+U (U = 1 eV on V)", "program": "dft", "known_error": "On oxides and halides with a U in our tests, it missed measured formation enthalpies by 0.03 eV per atom and volumes by 1% on average. Its competing phases and elements may have used any of our builds. Put on one zero, their energies agreed within 0.13 meV per atom in nine of ten, but about one magnetic run in fifty ended in another state."}, "notes": ["A learned potential took the relaxation's first steps, and DFT finished it. No distortion of lower symmetry was looked for, except any that an order of spins or orbitals brings, so the crystal may be unstable against one.", "The hull is built from a list of measured and predicted phases of these elements, in the same method. Most of those were relaxed by a learned potential and then loosely by DFT, which in a few left the potential's cell as it was.", "The energies of the metals with a U, and of O₂, F₂ and Cl₂, each have a shift that is fitted to measured formation enthalpies.", "The states at the Fermi level are averaged over about 0.1 eV.", "A label such as Mg1 counts that element's sites, in the structure's order.", "The formation energy is relative to fcc Cu, hcp Mg, V's fitted energy and O₂'s fitted energy.", "r²SCAN binds monovalent Cu in oxides too weakly against divalent Cu and the metal, by about 0.1 eV for each Cu atom in our test against measurement. So it makes Cu₂O unstable against CuO and Cu, though the real one is stable.", "r²SCAN+U can choose the wrong magnetic order, or give one to a crystal that really has none."], "caution": "Some of these results are doubtful; see the notes after them.", "structure": {"cell": {"a": 8.426, "c": 8.418}, "sites": [["Cu", "1a", 0, 0, 0], ["Mg", "1b", 0, 0, 0.5], ["Mg", "1d", 0.5, 0.5, 0.5], ["Mg", "2e", 0, 0.5, 0.5], ["Mg", "2f", 0, 0.5, 0], ["Mg", "4j", 0.2458, 0.2458, 0], ["Mg", "4k", 0.249, 0.249, 0.5], ["Mg", "8s", 0.2483, 0, 0.2484], ["Mg", "8t", 0.2485, 0.5, 0.2515], ["V", "1c", 0.5, 0.5, 0], ["O", "2g", 0, 0, 0.2567], ["O", "2h", 0.5, 0.5, 0.2507], ["O", "4i", 0, 0.5, 0.2508], ["O", "4l", 0.2626, 0, 0], ["O", "4m", 0.251, 0, 0.5], ["O", "4n", 0.256, 0.5, 0], ["O", "4o", 0.2508, 0.5, 0.5], ["O", "8r", 0.2503, 0.2503, 0.2493]], "relaxed_in": "r²SCAN+U (U = 1 eV on V)", "before_relaxation": {"source": "a calculated one from the Materials Project", "space_group": "P4/mmm", "cell": {"a": 8.531, "c": 8.537}, "sites": [["Cu", "1a", 0, 0, 0], ["Mg", "1b", 0, 0, 0.5], ["Mg", "1d", 0.5, 0.5, 0.5], ["Mg", "2e", 0, 0.5, 0.5], ["Mg", "2f", 0, 0.5, 0], ["Mg", "4j", 0.2448, 0.2448, 0], ["Mg", "4k", 0.2489, 0.2489, 0.5], ["Mg", "8s", 0.2476, 0, 0.2482], ["Mg", "8t", 0.2482, 0.5, 0.2517], ["V", "1c", 0.5, 0.5, 0], ["O", "2g", 0, 0, 0.2602], ["O", "2h", 0.5, 0.5, 0.2497], ["O", "4i", 0, 0.5, 0.2504], ["O", "4l", 0.2643, 0, 0], ["O", "4m", 0.2519, 0, 0.5], ["O", "4n", 0.2581, 0.5, 0], ["O", "4o", 0.2512, 0.5, 0.5], ["O", "8r", 0.2505, 0.2505, 0.2491]]}}, "values": {"formation_energy_eV_per_atom": -2.943, "energy_above_hull_meV_per_atom": 33, "band_gap_eV": 0.0, "states_at_fermi_level_per_eV_per_atom": 0.14, "unenhanced_sommerfeld_coefficient_mJ_per_K2_per_mol_of_atoms": 0.34, "density_g_per_cm3": 3.77, "volume_Å3_per_atom": 9.34, "magnetic_order": "ferromagnetic", "kind_of_order_is_decided_in_this_method": false, "net_moment_μB_per_formula_unit": 2.0, "dimensions_of_bonding": 3, "is_polar": false, "nearest_neighbours_Å": {"Mg–O": 2.0, "V–O": 2.06, "Cu–O": 2.16}, "neighbours": {"Cu": "6 O (2 at 2.16 and 4 at 2.21 Å) [CuO₆ octahedron]", "Mg1, Mg2, Mg3, Mg4, Mg5, Mg6, Mg7 and Mg8": "6 O at 2.00 to 2.16 Å [MgO₆ octahedron, angles 85 to 98°]", "V": "6 O (4 at 2.06 and 2 at 2.11 Å) [VO₆ octahedron]", "O1 and O4": "5 Mg at 2.00 to 2.09 Å and 1 Cu at 2.16 to 2.21 Å", "O2 and O6": "5 Mg at 2.10 to 2.16 Å and 1 V at 2.06 to 2.11 Å", "O3, O5, O7 and O8": "6 Mg at 2.09 to 2.12 Å"}, "shortest_distances_of_other_pairs_Å": {"Cu–Mg": 2.93, "Mg–Mg": 2.94, "Mg–V": 3.0}, "lowest_mixture_of_other_formulas": [{"formula": "MgO", "space_group": "Fm-3m", "share_of_atoms": 0.906, "formation_energy_eV_per_atom": -3.047, "structure_is_from": "the Materials Project"}, {"formula": "MgVO3", "space_group": "Cmcm", "share_of_atoms": 0.078, "formation_energy_eV_per_atom": -2.749, "structure_is_from": "the Materials Project"}, {"formula": "Cu", "share_of_atoms": 0.016}], "energy_above_that_mixture_meV_per_atom": 33}, "notes_on_the_results": {"notes": ["Through its 6 O, Cu shares edges with 12 Mg, and corners with 6 Mg. Through its 6 O, each Mg shares edges with 0 to 1 Cu, 10 to 12 Mg and 0 to 1 V, and corners with 0 to 2 Cu, 2 to 6 Mg (Mg–O–Mg 172 to 180°) and 0 to 2 V. Through its 6 O, V shares edges with 12 Mg, and corners with 6 Mg.", "No other structure of this formula was found to lie lower.", "The magnetic order is undecided, since the lowest states are too close to rank with confidence.", "The V ions lie on a symmetry axis and, by a rough count from the net moment, may have their d level partly filled. Uniform strains that split it led to no clearly lower state, but no run started from a Jahn–Teller distortion that alternates from ion to ion. So r²SCAN+U could have missed a gap that needs such a distortion, or an order of the orbitals or charges.", "Occupations of the d shells' natural orbitals, out of 1 for each spin, with U = 1 eV on V: V, majority 1.00 × 2, 0.40, 0.24, 0.20 and minority 0.20, 0.18, 0.09, 0.07 × 2.", "The electrons with a U may settle in several states, and this is the lowest that a search found in this cell.", "Any gap is under 0.05 eV. Its Fermi level lies about 0.9 eV above a gap of about 0.3 eV, with 4 electrons between them for every 64 atoms, and less than 0.1 eV below a gap of about 2.3 eV, with 1 hole between them for every 64 atoms. A functional without exact exchange, or a high symmetry, can spread out a carrier that the real crystal traps.", "The crystal comes out as a metal with its U, which suits insulators: a U favours moments, and an order of charges or orbitals that would open a gap can be missed."]}, "run_times": {"relaxation_and_ground_state": ["The learned potential PET-OMat, first guess at the structure, which DFT may not use (64 atoms): 9 s on 4 vCPUs (Intel Xeon).", "r²SCAN+U single point, 18 runs (spin-polarised): from 12 s (64 atoms, 3×3×3 k-mesh, light settings) to 8.2 min (128 atoms, 144 k-points) on 16 vCPUs, summing to 28 min.", "r²SCAN+U search for the lowest filling of the orbitals (64 atoms, 4 k-points, spin-polarised, light settings): 5.9 min on 16 vCPUs (AMD EPYC).", "r²SCAN+U search for the lowest filling of the orbitals (64 atoms, 4 k-points, spin-polarised, light settings): 2.1 min on 4 vCPUs (Intel Xeon).", "r²SCAN+U relaxation, 2 runs (64 atoms, spin-polarised): 72 s (5×5×5 k-mesh, 2 steps) and 2.0 min (36 k-points, 10 steps) on 16 vCPUs (Intel Xeon).", "r²SCAN+U single point (64 atoms, 54 k-points, light settings): 16 s on 16 vCPUs (AMD EPYC).", "r²SCAN+U single point with band energies, 2 runs (64 atoms, 288 k-points, spin-polarised): 3.6 min (bands at 11 k-points) and 4.6 min (bands at 61 k-points) on 16 vCPUs (Intel Xeon).", "Together these used 12 vCPU-hours."]}}